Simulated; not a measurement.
{"material": "amorphous SiO₂/largely crystalline HfO₂ with an oxide layer of 75% Pa and 25% B", "family": "dipole layers between amorphous silica and largely crystalline hafnia", "design": {"dopant": "B", "codopant": "Pa", "share": 75}, "added_cations_1e14_per_cm2": {"B": 1.81, "Pa": 5.44}, "method": "Learned potentials made this structure. NEP89 quenched the two films, and PET-MAD relaxed them, and then, with every mass set to 25 u, melted the middle of the stack at 5000 K, held it at 3200 K for 4.5 ps, cooled it to 1400 K in 9 ps and then to 100 K, and relaxed it. r²SCAN at 500 eV (PAW, Γ point, dipole correction) then relaxed it for up to 12 steps, towards 0.12 eV/Å. Atoms tagged 0 stayed where the potentials put them, and those tagged 2 moved as one body. The undoped stacks' and crystalline oxides' values were calculated beforehand in the DFT code, with the same PAW files. A threshold shift is the vacuum step of a blank, which is the same stack with a layer of HfO₂, less this stack's.", "check_against_measurements": "This method missed its check: for six elements, differences between mean shifts were 0.32 V off, where 0.25 was allowed and predicting no change gives 0.44. That supports a large change's direction, and not its size. The other quantities are unchecked. No measured shift was compared for B. No measured shift was compared for Pa.", "limits": "There is no silicon channel, gate metal or fixed charge, and the layer was put at the interface by hand. The potentials have no explicit long-range electrostatics. PET-MAD's energies favour large dipoles more than r²SCAN's do, so it probably exaggerates differences between layers. The slab's free faces can set its gap. The melt's height is fixed by an assumed volume for each oxide, which the added thickness mostly repeats.", "note": "This is one small glass. Its step scatters from glass to glass by 0.6 to 1.2 V, depending on the layer, so only the mean of many is a prediction. A state's shares are as the DFT code divides it among the atoms, and another division would give other shares.", "zero_of_the_shifts": "The blank only adds HfO₂ to HfO₂, which should shift nothing, yet its vacuum step lies 0.26 ± 0.05 V from that of the stack with no layer, for an unknown cause. So the zero of these shifts is unsure by about that much, and those from the blank were mostly more negative than the measured ones. This layer's mean shift is negative from the blank and positive from the stack with no layer, so the calculation doesn't show which way it moves a threshold.", "threshold_shift_of_all_cells_V": {"mean": -0.244, "standard_error": 0.064, "cells": 126, "mean_from_the_stack_with_no_layer": 0.022}, "r2SCAN": {"vacuum_step_hafnia_less_silica_eV": -1.364, "slab_gap_eV": 2.796, "highest_filled_state_shares": {"Si": 0.0, "O": 0.95, "Hf": 0.03, "Pa": 0.01, "B": 0.0}, "lowest_empty_state_shares": {"Si": 0.0, "O": 0.12, "Hf": 0.01, "Pa": 0.87, "B": 0.0}, "threshold_shift_V": -0.252, "largest_force_left_eV_per_angstrom": 0.6, "dopants": {"B": {"effective_coordination_number": 2.97, "oxygen_bond_angstrom": 1.373, "share_of_its_oxygens_on_Si": 0.0, "share_of_its_oxygens_on_Hf": 1.0}, "Pa": {"effective_coordination_number": 5.7, "oxygen_bond_angstrom": 2.206, "share_of_its_oxygens_on_Si": 0.3, "share_of_its_oxygens_on_Hf": 0.59}}, "Si_O_Si_bridges": 44, "oxygens_on_one_Si": 8, "O_O_bonds": 0}, "structure_from_the_learned_potentials": {"cell_angstrom": [10.5, 10.5, 29.0], "elements": "Si O Si O O O O O O Si O O O O Si Si O Si O Si O O O O Si O Si Si O O Si O O Si Si Si O O O Si O Si O O O Si Si Si Si O O O O O O O O O O O Si Si O O Si O O Si O O O O Hf O O O O O O O O O O O Hf Hf Hf O Hf O O O O O Hf Hf O O Hf O Hf O O O Hf O O O O Hf Hf O O Hf O O O O Hf Hf O O Hf Hf O O Hf O O Hf O O O Hf Hf O O O Hf O Hf O Hf O O Pa O O Pa O O O Pa O Pa O O Pa O O B O O O O O O O Pa B", "tags": "11101010110010101110000110000110000010011010110111100110111000100001110011112122211211121222111221212222121122212221211121121112211112211221222211111111111111111111111111", "positions_angstrom": [[5.346, 10.004, 11.171], [10.351, 0.844, 9.983], [2.52, 6.978, 13.057], [9.895, 1.526, 5.997], [5.9, 3.347, 12.363], [2.95, 8.216, 5.275], [3.922, 10.095, 11.932], [3.954, 6.67, 8.699], [9.088, 2.187, 11.853], [9.926, 0.834, 11.558], [7.539, 0.433, 5.228], [5.524, 9.154, 5.2], [1.568, 7.281, 11.748], [8.316, 4.594, 7.64], [8.011, 9.11, 11.25], [4.426, 3.384, 8.522], [3.905, 6.185, 12.711], [7.233, 4.379, 8.855], [1.806, 2.43, 10.409], [0.412, 2.685, 6.54], [1.203, 8.597, 7.186], [1.874, 0.763, 8.164], [1.94, 2.366, 6.123], [7.514, 5.694, 9.762], [7.927, 6.035, 11.286], [10.326, 4.081, 5.975], [7.068, 9.426, 5.67], [8.041, 10.284, 8.269], [0.317, 2.795, 8.168], [5.116, 9.016, 9.882], [1.629, 2.427, 12.036], [9.375, 7.399, 7.22], [2.1, 6.208, 6.769], [9.219, 7.242, 5.603], [4.06, 9.236, 5.929], [2.875, 1.327, 6.974], [0.646, 3.626, 12.536], [3.12, 4.274, 8.194], [8.546, 5.795, 5.278], [9.497, 3.572, 12.645], [6.573, 9.283, 11.975], [1.636, 7.568, 5.996], [8.479, 7.564, 11.283], [5.764, 4.244, 8.169], [7.19, 3.146, 9.95], [5.922, 2.638, 10.895], [8.265, 1.59, 6.105], [4.021, 8.294, 8.946], [1.444, 7.512, 10.159], [4.558, 3.07, 10.098], [7.806, 9.826, 9.785], [0.289, 7.352, 5.07], [3.415, 0.221, 5.93], [8.933, 4.92, 11.924], [2.592, 8.559, 9.672], [9.588, 9.929, 7.934], [6.346, 7.299, 14.756], [5.876, 1.017, 10.895], [9.177, 9.983, 11.969], [7.849, 1.303, 7.684], [10.303, 8.498, 7.983], [2.657, 5.803, 8.244], [1.562, 6.068, 9.401], [7.112, 9.356, 7.302], [8.732, 4.411, 6.096], [4.313, 8.902, 7.48], [8.168, 8.371, 5.068], [0.975, 1.702, 9.188], [2.876, 2.365, 13.038], [0.061, 8.131, 9.555], [4.19, 2.051, 7.62], [7.878, 3.098, 5.604], [4.154, 10.244, 18.516], [4.96, 0.489, 14.228], [9.077, 0.996, 18.012], [7.398, 8.397, 19.857], [0.655, 4.362, 23.931], [2.03, 6.356, 18.071], [4.157, 4.362, 23.931], [0.656, 9.611, 23.931], [9.408, 1.952, 21.922], [4.069, 0.775, 20.286], [1.391, 8.913, 19.698], [7.656, 9.61, 23.93], [5.584, 7.99, 16.466], [1.961, 6.872, 16.006], [5.883, 6.843, 19.712], [4.158, 9.61, 23.931], [2.486, 7.217, 19.785], [5.907, 9.928, 22.111], [5.905, 1.955, 21.922], [9.408, 9.927, 22.11], [9.064, 3.344, 14.173], [0.853, 0.969, 12.386], [7.776, 9.997, 18.693], [2.406, 8.46, 23.502], [4.153, 7.17, 23.869], [2.028, 3.349, 17.808], [9.408, 3.211, 23.504], [8.687, 7.162, 15.271], [4.157, 5.795, 22.401], [7.659, 4.361, 23.932], [7.659, 7.169, 23.872], [4.158, 1.921, 23.878], [9.263, 7.32, 19.752], [2.406, 4.68, 22.113], [4.081, 6.131, 20.348], [4.554, 9.784, 16.597], [9.408, 4.675, 22.109], [5.907, 3.21, 23.504], [9.408, 8.46, 23.502], [9.445, 3.542, 17.789], [0.657, 7.169, 23.875], [4.158, 0.548, 22.406], [2.401, 7.206, 21.917], [3.857, 3.409, 20.171], [0.658, 1.92, 23.877], [3.922, 6.977, 16.111], [9.396, 2.141, 19.676], [0.607, 4.793, 18.342], [2.409, 1.958, 21.923], [0.93, 5.045, 16.277], [9.364, 8.781, 16.241], [2.407, 3.212, 23.506], [2.137, 0.328, 18.489], [0.637, 6.174, 20.195], [2.391, 2.261, 19.542], [5.908, 4.678, 22.113], [5.908, 7.203, 21.919], [7.677, 4.759, 18.199], [7.752, 5.958, 20.214], [0.622, 0.665, 20.187], [7.086, 1.547, 15.16], [7.658, 0.545, 22.404], [0.656, 5.797, 22.401], [4.361, 8.305, 19.047], [7.32, 9.204, 16.846], [7.657, 1.919, 23.873], [0.658, 0.548, 22.404], [0.617, 3.311, 19.87], [7.659, 5.794, 22.402], [9.41, 7.203, 21.919], [5.907, 8.46, 23.501], [2.408, 9.932, 22.114], [6.502, 6.668, 17.745], [5.492, 5.071, 13.641], [4.145, 1.967, 17.942], [9.44, 0.06, 15.375], [2.198, 3.437, 15.49], [3.047, 1.439, 15.59], [4.359, 3.829, 15.221], [6.727, 3.115, 17.28], [3.097, 0.093, 13.812], [9.368, 6.023, 18.219], [5.343, 1.708, 16.142], [7.258, 5.191, 14.99], [0.803, 8.412, 16.139], [5.69, 2.681, 19.674], [7.881, 0.772, 20.314], [0.621, 2.223, 15.49], [1.319, 10.224, 19.432], [6.041, 0.525, 18.425], [2.715, 8.398, 13.873], [5.834, 4.745, 19.153], [6.604, 6.051, 12.206], [1.82, 6.013, 14.159], [9.478, 8.776, 18.34], [7.841, 3.381, 19.784], [9.021, 2.047, 15.913], [7.517, 6.549, 15.003]]}, "structure_after_r2SCAN": {"cell_angstrom": [10.5, 10.5, 29.0], "elements": "Si O Si O O O O O O Si O O O O Si Si O Si O Si O O O O Si O Si Si O O Si O O Si Si Si O O O Si O Si O O O Si Si Si Si O O O O O O O O O O O Si Si O O Si O O Si O O O O Hf O O O O O O O O O O O Hf Hf Hf O Hf O O O O O Hf Hf O O Hf O Hf O O O Hf O O O O Hf Hf O O Hf O O O O Hf Hf O O Hf Hf O O Hf O O Hf O O O Hf Hf O O O Hf O Hf O Hf O O Pa O O Pa O O O Pa O Pa O O Pa O O B O O O O O O O Pa B", "tags": "11101010110010101110000110000110000010011010110111100110111000100001110011112122211211121222111221212222121122212221211121121112211112211221222211111111111111111111111111", "positions_angstrom": [[5.364, 9.958, 11.235], [10.357, 0.832, 9.983], [2.605, 7.007, 13.04], [9.895, 1.526, 5.997], [5.828, 3.49, 12.2], [2.95, 8.216, 5.275], [4.011, 9.932, 12.126], [3.954, 6.67, 8.699], [9.241, 2.309, 11.854], [9.969, 0.893, 11.557], [7.539, 0.433, 5.228], [5.524, 9.154, 5.2], [1.648, 7.261, 11.729], [8.316, 4.594, 7.64], [8.051, 9.156, 11.238], [4.426, 3.384, 8.522], [4.032, 6.286, 12.76], [7.228, 4.369, 8.856], [1.755, 2.507, 10.307], [0.412, 2.685, 6.54], [1.203, 8.597, 7.186], [1.874, 0.763, 8.164], [1.94, 2.366, 6.123], [7.411, 5.678, 9.809], [8.084, 6.058, 11.226], [10.326, 4.081, 5.975], [7.068, 9.426, 5.67], [8.041, 10.284, 8.269], [0.317, 2.795, 8.168], [5.115, 9.019, 9.911], [1.753, 2.423, 11.916], [9.375, 7.399, 7.22], [2.1, 6.208, 6.769], [9.219, 7.242, 5.603], [4.06, 9.236, 5.929], [2.875, 1.327, 6.974], [0.853, 3.627, 12.604], [3.12, 4.274, 8.194], [8.546, 5.795, 5.278], [9.692, 3.779, 12.447], [6.63, 9.266, 12.002], [1.636, 7.568, 5.996], [8.525, 7.618, 11.193], [5.764, 4.244, 8.169], [7.184, 3.091, 9.911], [5.894, 2.612, 10.842], [8.265, 1.59, 6.105], [4.032, 8.296, 8.946], [1.461, 7.515, 10.145], [4.521, 2.998, 10.065], [7.804, 9.884, 9.797], [0.289, 7.352, 5.07], [3.415, 0.221, 5.93], [9.331, 5.029, 11.47], [2.6, 8.572, 9.665], [9.588, 9.929, 7.934], [5.877, 7.472, 14.661], [5.845, 0.997, 10.974], [9.183, 10.066, 11.99], [7.849, 1.303, 7.684], [10.303, 8.498, 7.983], [2.657, 5.803, 8.244], [1.558, 6.072, 9.391], [7.112, 9.356, 7.302], [8.732, 4.411, 6.096], [4.313, 8.902, 7.48], [8.168, 8.371, 5.068], [0.953, 1.687, 9.15], [3.158, 2.146, 12.585], [0.077, 8.14, 9.556], [4.19, 2.051, 7.62], [7.878, 3.098, 5.604], [3.244, 10.877, 18.155], [4.885, 0.728, 14.341], [8.377, 1.672, 17.662], [6.718, 9.128, 19.534], [-0.09, 5.081, 23.569], [1.214, 7.237, 17.755], [3.412, 5.082, 23.569], [-0.089, 10.33, 23.57], [8.663, 2.672, 21.56], [3.251, 1.463, 19.91], [1.097, 9.862, 19.103], [6.911, 10.329, 23.569], [4.984, 8.549, 16.119], [1.5, 7.486, 15.699], [5.15, 7.514, 19.382], [3.413, 10.33, 23.57], [1.837, 8.016, 19.446], [5.162, 10.647, 21.75], [5.16, 2.674, 21.56], [8.663, 10.647, 21.749], [8.997, 3.999, 13.87], [0.923, 1.001, 12.353], [7.04, 10.677, 18.332], [1.661, 9.18, 23.14], [3.408, 7.89, 23.507], [1.599, 4.327, 17.7], [8.662, 3.93, 23.142], [8.197, 7.895, 15.128], [3.412, 6.515, 22.039], [6.914, 5.08, 23.57], [6.914, 7.888, 23.51], [3.413, 2.64, 23.517], [8.5, 8.002, 19.427], [1.661, 5.399, 21.751], [3.334, 6.802, 19.974], [3.532, 10.176, 16.231], [8.662, 5.394, 21.747], [5.162, 3.93, 23.143], [8.662, 9.179, 23.141], [8.853, 4.195, 17.497], [-0.088, 7.888, 23.514], [3.413, 1.268, 22.044], [1.656, 7.926, 21.556], [3.309, 4.114, 19.955], [-0.088, 2.639, 23.516], [3.406, 7.378, 16.237], [8.686, 2.88, 19.329], [-0.067, 5.573, 18.089], [1.664, 2.677, 21.562], [0.381, 5.695, 16.028], [8.839, 9.587, 15.931], [1.662, 3.932, 23.144], [1.338, 1.393, 18.045], [-0.065, 6.959, 19.865], [1.772, 3.064, 19.366], [5.163, 5.397, 21.752], [5.163, 7.923, 21.558], [6.982, 5.469, 17.763], [7.001, 6.687, 19.908], [-0.155, 1.322, 19.838], [6.48, 3.116, 14.734], [6.913, 1.265, 22.042], [-0.089, 6.517, 22.04], [3.712, 9.015, 18.803], [6.642, 9.95, 16.442], [6.912, 2.638, 23.512], [-0.087, 1.267, 22.043], [-0.07, 4.034, 19.575], [6.914, 6.514, 22.04], [8.665, 7.922, 21.558], [5.162, 9.18, 23.14], [1.663, 10.651, 21.753], [5.954, 7.461, 17.475], [5.62, 5.035, 13.651], [3.555, 2.692, 17.601], [8.745, 0.898, 15.044], [1.786, 4.078, 15.544], [2.723, 2.059, 15.154], [4.134, 4.286, 15.029], [6.15, 3.513, 17.24], [3.017, 0.265, 13.792], [8.667, 6.672, 17.948], [4.891, 2.242, 15.932], [7.12, 5.734, 15.555], [0.223, 9.013, 15.66], [5.085, 3.357, 19.326], [7.075, 1.546, 19.904], [0.176, 2.89, 15.67], [0.652, 11.129, 18.971], [5.204, 0.982, 18.045], [2.549, 8.434, 13.913], [5.146, 5.44, 18.681], [7.052, 5.934, 12.457], [1.832, 6.052, 14.131], [8.822, 9.462, 17.995], [7.186, 4.154, 19.502], [8.528, 2.852, 15.684], [7.137, 7.073, 15.125]]}, "run_times": ["melt and quench of 2 cells with the learned potential PET-MAD, 64 runs (170 atoms): 2,174 to 5,826 s each on 4 vCPUs (AMD EPYC, Intel Xeon).", "r²SCAN relaxation, 128 runs (170 atoms): 224 to 2,794 s each on 16 vCPUs (AMD EPYC, Intel Xeon).", "HSE06 single point, 4 runs (170 atoms): 547 to 1,471 s each on 16 vCPUs (AMD EPYC, Intel Xeon)."]}